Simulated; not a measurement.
{"formula": "C6H16N2O6P2Pb", "space_group": "C2/c", "property": "effective masses", "method": {"name": "r²SCAN+rVV10 without spin–orbit coupling or phonons, as the bare bands' conductivity masses, averaged over each edge's carriers at 300 K", "program": "The DFT code and BoltzTraP2 26.3.1", "known_error": "Without spin–orbit coupling, masses in compounds of Tl, Pb, Bi, Po or At can be far off, and in our tests on two lead chalcogenides were about four times the measured ones or more."}, "notes": ["A carrier's mass is the harmonic mean over directions.", "The distance to the next band is the least at one k-point, among the states within 0.1 eV of the edge.", "Spin–orbit coupling on its heavy atoms can change the masses markedly.", "Coordinates of k are in the reciprocal axes of the conventional cell.", "The remaining notes are on the crystal's structure and ground state.", "The gap in r²SCAN+rVV10 is typically 20 to 30% too narrow, by our tests.", "With spin–orbit coupling a gap in r²SCAN+rVV10 is usually too narrow, so it needn't be nearer the real one than the gap without."], "structure": {"cell": {"a": 17.148, "b": 8.774, "c": 8.237, "beta": 105.54}, "sites": [["N", "8f", 0.0888, 0.2428, 0.3476], ["H", "8f", 0.0505, 0.1191, 0.1228], ["H", "8f", 0.0479, 0.2036, 0.5646], ["H", "8f", 0.0722, 0.0056, 0.3055], ["H", "8f", 0.1386, 0.3091, 0.5992], ["H", "8f", 0.1398, 0.1085, 0.5649], ["H", "8f", 0.1934, 0.1523, 0.945], ["H", "8f", 0.204, 0.1628, 0.3305], ["H", "8f", 0.1998, 0.3559, 0.3927], ["Pb", "4e", 0, 0.4834, 0.25], ["C", "8f", 0.0443, 0.113, 0.2509], ["C", "8f", 0.1048, 0.2138, 0.5299], ["C", "8f", 0.1671, 0.2672, 0.3078], ["P", "8f", 0.1585, 0.3372, 0.0955], ["O", "8f", 0.0822, 0.4339, 0.0505], ["O", "8f", 0.1425, 0.1985, 0.9694], ["O", "8f", 0.236, 0.4183, 0.0962]], "relaxed_in": "r²SCAN+rVV10", "starting_structure": "a measured one from the Crystallography Open Database"}, "values": {"electron_mass_mₑ": 2.5, "electron_masses_by_direction_mₑ": {"at 17° from c": 1.1, "at 17° from the normal to the bc plane": 5.1, "along b": 8.7}, "electron_density_of_states_mass_mₑ": 3.4, "effective_density_of_conduction_states_at_300_K_per_cm3": 1.6e+20, "conduction_bottom_at": "zone-boundary point k = (1, 0, 0)", "distance_to_the_next_conduction_band_eV": 0.23, "hole_mass_mₑ": 2.9, "hole_masses_by_direction_mₑ": {"along c": 1.2, "normal to the bc plane": 9.7, "along b": 14}, "hole_density_of_states_mass_mₑ": 3.2, "effective_density_of_valence_states_at_300_K_per_cm3": 1.4e+20, "valence_top_at": "Γ", "distance_to_the_next_valence_band_eV": 0.62}, "ground_state": {"method": "r²SCAN+rVV10", "program": "dft", "energy_above_hull_meV_per_atom": 126, "magnetic_order": "none"}, "run_times": {"this_property": ["r²SCAN+rVV10 single point with band energies, 5 runs (66 atoms, 24 k-points): from 17 s (bands at 28 k-points) to 1.8 min (bands at 320 k-points) on 16 vCPUs (AMD EPYC), summing to 5.7 min.", "BoltzTraP2, band interpolation and Boltzmann transport (66 atoms, 5 bands, 441 irreducible k-points): 3 s on 4 vCPUs (Intel Xeon).", "Together these used 92 vCPU-minutes."]}}